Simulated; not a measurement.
{"formula": "Y3Fe5O12", "space_group": "Ia-3d", "property": "the elastic constants, and the bulk, shear and Young's moduli", "method": {"name": "small strains, starting from the crystal as relaxed in LDA", "program": "our DFT code", "run_in": "LDA", "as_run": ["Our DFT code strained the relaxed crystal, in LDA."], "in_general": "The cell is strained slightly along each independent direction, its atoms are relaxed, and the elastic constants are read from the stresses, in the ground state's own method and magnetic order. The moduli are Hill's means for a dense polycrystal at 0 K. They say how a perfect crystal gives at first, and nothing of when it yields or breaks. Our DFT code, VASP or ABINIT gives the forces and stresses, and our own scripts fit the constants to them. Outside our DFT code they also relax the atoms, and they correct VASP's stress for its cutoff."}, "notes": ["Our DFT code strained the relaxed crystal, in LDA."], "values": {"bulk_modulus_in_GPa": 172, "shear_modulus_in_GPa": 72, "Young's_modulus_in_GPa": 189}, "structure": {"cell": {"a": 12.087}, "sites": [["Y", "24c", 0.125, 0, 0.25], ["Fe", "16a", 0, 0, 0], ["Fe", "24d", 0.375, 0, 0.25], ["O", "96h", 0.028, 0.0569, 0.6493]], "relaxed_in": "LDA", "starting_structure": "a measured one from the Crystallography Open Database"}, "notes_on_the_results": {"notes": ["Elastic constants in GPa (atoms relaxed under strains of about 1%): C₁₁ = 270, C₁₂ = 123, C₄₄ = 70.9.", "A polycrystal, by Hill's mean: bulk modulus 172 GPa, shear modulus 71.9 GPa, Young's modulus 189 GPa, Poisson's ratio 0.32."]}, "run_times": {"this_calculation": ["Our DFT code, LDA relaxation in a fixed cell for the elastic constants, 2 runs (80 atoms, 7×7×7 k-mesh, spin-polarised): 33 min (5 steps) and 64 min (6 steps) on 32 vCPUs (Intel Xeon).", "Our DFT code, LDA relaxation in a fixed cell for the elastic constants (80 atoms, 7×7×7 k-mesh, spin-polarised, 1 step): 2.6 min on 16 vCPUs (AMD EPYC).", "Together these used 52 vCPU-hours."]}}